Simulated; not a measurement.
{"formula": "CaTaIr2Al", "space_group": "I-4m2", "property": "electron–phonon coupling and superconductivity", "method": {"name": "Harmonic phonons and their coupling to the electrons by linear response in r²SCAN, without spin–orbit coupling, and then the isotropic Eliashberg equations, with an assumed μ* of 0.13, the conventional value (arXiv:cond-mat/9604124), which we take at the phonons' root mean square energy", "program": "dft", "known_error": "In our tests on 39 superconductors it gave 0.3 to 5.5 times the measured transition temperature, and typically 1.3 times, on 20 its λ was typically 1.5 times the value inferred from experiment, and a few metals that hardly superconduct, or don't, got transitions of up to 12 K."}, "notes": ["The mesh of phonons stands for a supercell 12 Å wide. The electrons' smearing of 0.4 eV, with which the phonons were calculated, can hide a weak charge-density wave. For the sums over the Fermi surface, the phonons and their coupling were interpolated onto a much denser mesh.", "Spin–orbit coupling is left out, which may matter with Ta and Ir.", "Our own script gets the gap at 0 K, which is Δ and not 2Δ, from the isotropic transition by Mitrović's fit, the coherence length from that gap, and the penetration depth from λ and the plasma energy, as means over directions for a crystal without defects."], "caution": "Some of these results are doubtful; see the notes after them.", "structure": {"cell": {"a": 4.155, "c": 11.151}, "sites": [["Ca", "2a", 0, 0, 0], ["Ta", "2c", 0, 0.5, 0.25], ["Ir", "4e", 0, 0, 0.3835], ["Al", "2d", 0, 0.5, 0.75]], "relaxed_in": "r²SCAN", "starting_structure": "a calculated one from the Alexandria database"}, "values": {"electron_phonon_coupling_lambda": 0.5, "lambda_by_the_element_that_moves": {"Ca": 0.06, "Ta": 0.12, "Ir": 0.27, "Al": 0.05}, "three_lowest_branches_share_of_lambda_percent": 49, "most_strongly_coupled_share_of_the_zone_that_gives_half_of_lambda_percent": 42, "superconducting_temperature_K": 0.86, "superconducting_temperature_at_other_mu_star_K": {"0.10": 1.5, "0.16": 0.45}, "superconducting_temperature_anisotropic_K": 1.0, "superconducting_temperature_by_mcmillans_formula_K": 1.0, "superconducting_temperature_by_allen_and_dynes_formula_K": 1.1, "superconducting_gap_meV": 0.13, "gap_spread_percent": 36, "london_penetration_depth_nm": 66, "coherence_length_nm": 390, "sommerfeld_coefficient_with_phonon_enhancement_mJ_per_K2_per_mol_of_formula_units": 13, "states_of_both_spins_at_fermi_level_per_eV_per_atom": 0.75, "plasma_energy_eV": 3.7, "root_mean_square_fermi_speed_1e6_m_per_s": 0.37, "coupling_weighted_logarithmic_mean_phonon_energy_meV": 12, "coupling_weighted_root_mean_square_phonon_energy_meV": 17, "lambda_times_mean_square_phonon_energy_meV2": 150, "phonon_energy_below_which_half_of_lambda_lies_meV": 12, "highest_phonon_energy_meV": 43}, "ground_state": {"method": "r²SCAN", "program": "dft", "energy_above_hull_meV_per_atom": 5, "magnetic_order": "none"}, "notes_on_the_results": {"notes": ["The density of states is averaged over much less than 0.1 eV, and a mean over that range differs from it.", "The anisotropic transition temperature is from equations that let the gap vary over the Fermi surface, and follow the density of states away from the Fermi level. At a quarter of that temperature, the middle 90% of the states at the Fermi level have gaps of 0.13 to 0.19 meV, a spread of 36% of their mean.", "With an eighth of the points on the mesh for the Fermi surface, λ comes out within 1%, and the transition within 0.1 K. The full mesh's density of states is within 3% of the converged one. The phonons' own mesh wasn't refined. At q = (0.5, 0, 0.5) in the reciprocal axes of the cell that is given, where a distortion would double the primitive cell, the phonons are merely interpolated, so an instability there could be missed."]}, "run_times": {"this_property": ["r²SCAN single point, 2 runs (5 atoms): 9 s (100 k-points) and 16 s (864 k-points) on 4 vCPUs (Intel Xeon).", "r²SCAN relaxation (5 atoms, 400 k-points, 2 steps): 14 s on 4 vCPUs (Intel Xeon).", "r²SCAN DFPT electron–phonon coupling with its ground state, Boltzmann resistivity and Eliashberg equations (5 atoms, 432 k-points, 16-point q-mesh, 8,192-point fine k- and q-mesh): 40 min on 16 vCPUs (Intel Xeon).", "Together these used 11 vCPU-hours."]}}